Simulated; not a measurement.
{"formula": "Na5CeS4", "space_group": "Immm", "property": "electric field gradients and quadrupole couplings", "method": {"name": "r²SCAN+rVV10", "program": "dft", "known_error": "In our tests on 74 crystals, none a known magnet or with a U, 83 quadrupole couplings lay typically 10% from the measured ones, but small ones can be far off, and in four salts with nearly degenerate d orbitals Fe's Mössbauer splittings were mostly 1.6 to 3 times too large."}, "notes": ["The gradients are for atoms at rest. Vzz is the tensor's principal value of largest size. A coupling is the size of eQVzz/h, for the isotope's tabulated quadrupole moment Q (Stone, IAEA, INDC(NDS)-0833, 2021). A site's number counts its element's sites in the structure's order.", "Spin–orbit coupling is left out, which can move the gradients at and beside Ce. In our tests it moved some heavy elements' by next to nothing, and Bi's in Bi₂Se₃ by over half.", "The gradients are those of the magnetic state, whose order, uneven filling of the orbitals or slight distortion can give a site a gradient or an asymmetry that the structure's symmetry forbids. Where it makes a site's atoms differ, the largest is given. An NQR line leaves out the hyperfine field of that order, which would split it.", "The remaining notes are on the crystal's structure and ground state.", "r²SCAN leaves the 4f electron of trivalent Ce at the Fermi level, which can make an insulator a metal. A partly filled 4f shell has several states in r²SCAN, and a calculation can end in one that is up to 0.1 eV per atom above the lowest.", "r²SCAN+rVV10 can choose the wrong magnetic order, or give one to a crystal that really has none."], "caution": "The crystal's structure or ground state is in some doubt; see the notes after the results.", "values": {"sites": {"Na1": {"Vzz_1e21_V_per_m2": 2.16, "asymmetry": 0.29, "Vzz_axis": "along c", "isotope": "23Na", "quadrupole_coupling_size_MHz": 5.43, "highest_NQR_line_MHz": 2.75}, "Na2": {"Vzz_1e21_V_per_m2": -0.53, "asymmetry": 0.13, "Vzz_axis": "at 35° to its shortest bond (to S)", "isotope": "23Na", "quadrupole_coupling_size_MHz": 1.33, "highest_NQR_line_MHz": 0.668}, "Ce": {"Vzz_1e21_V_per_m2": null}, "S1": {"Vzz_1e21_V_per_m2": -1.43, "asymmetry": 0.7, "isotope": "33S", "quadrupole_coupling_size_MHz": 2.4, "highest_NQR_line_MHz": 1.3}, "S2": {"Vzz_1e21_V_per_m2": -1.97, "asymmetry": 0.23, "isotope": "33S", "quadrupole_coupling_size_MHz": 3.31, "highest_NQR_line_MHz": 1.67}}}, "structure": {"cell": {"a": 4.265, "b": 7.574, "c": 15.265}, "sites": [["Na", "2a", 0, 0, 0], ["Na", "8l", 0, 0.2309, 0.3239], ["Ce", "2d", 0.5, 0, 0.5], ["S", "4h", 0, 0.2531, 0.5], ["S", "4j", 0.5, 0, 0.3055]], "relaxed_in": "r²SCAN+rVV10", "starting_structure": "a calculated one from the Alexandria database"}, "ground_state": {"method": "r²SCAN+rVV10", "program": "dft", "energy_above_hull_meV_per_atom": 51, "magnetic_order": "ferromagnetic", "kind_of_order_is_decided_in_this_method": false}, "notes_on_the_results": {"notes": ["In 10²¹ V/m², Vzz comes out as −6.06 (asymmetry 0.39) at Ce. That isn't given as a value, since the f shell may be partly filled, and this calculation can't be relied on for which of its orbitals are filled.", "The remaining notes are on the crystal's structure and ground state.", "The magnetic order is undecided, since the lowest states are too close to rank with confidence.", "The gap depends on the order: in r²SCAN+rVV10 and on the same k-points, another state, with opposed spins and no net moment, has a gap that is 0.08 eV wider.", "Beside the open 4f shell of trivalent Ce, the gap in r²SCAN+rVV10 usually opens at the 4f levels, and one of this size was typically a third of HSE06's in our tests."]}, "run_times": {"this_property": ["r²SCAN+rVV10 single point with electric field gradients (10 atoms, 192 k-points, spin-polarised): 31 s on 16 vCPUs (Intel Xeon)."]}}